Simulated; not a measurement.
{"formula": "C4H3BrN2", "space_group": "P2_1/c", "property": "Bader charges", "method": {"name": "r²SCAN+rVV10, with Bader's analysis of the density", "program": "our DFT code", "known_error": "In our tests on over 100 crystals, our DFT code's and VASP's mean charges of an element differed by 0.01 e in the median, and by about 0.3 e at most, in perchlorates, where our DFT code's match a calculation with all the electrons."}, "notes": ["Sites are numbered by element in the order of the structure's list, and are given only where an element's atoms differ by 0.05 e or more.", "A Bader charge is not an oxidation state: in a salt it's usually smaller, and in an alloy it also counts how the atoms share the space.", "Our own script averages the atoms' charges, and gives any maximum of the density on a bond between two like atoms of a non-metal or metalloid to those atoms.", "The remaining notes are on the crystal's structure and ground state.", "In a crystal of molecules, the gap in r²SCAN+rVV10 was typically 35 to 45% narrower than by G₀W₀ in our tests."], "values": {"mean_charges_e": {"C": 0.56, "H": 0.11, "N": -1.28, "Br": -0.01}, "charges_of_unlike_sites_e": {"C1": 0.61, "C2": 1.15, "C3": -0.11, "C4": 0.59}, "mean_basin_volumes_Å3": {"C": 9.0, "H": 6.1, "N": 15.6, "Br": 33.8}}, "structure": {"cell": {"a": 6.094, "b": 12.438, "c": 6.959, "beta": 115.28}, "sites": [["C", "4e", 0.0069, 0.1854, 0.3577], ["C", "4e", 0.0147, 0.1322, 0.8723], ["C", "4e", 0.2326, 0.6876, 0.1697], ["C", "4e", 0.3381, 0.7131, 0.6725], ["H", "4e", 0.1002, 0.1102, 0.3627], ["H", "4e", 0.1169, 0.0584, 0.8901], ["H", "4e", 0.5232, 0.7071, 0.6885], ["N", "4e", 0.1311, 0.2238, 0.8784], ["N", "4e", 0.213, 0.6223, 0.6513], ["Br", "4e", 0.4175, 0.5611, 0.2097]], "relaxed_in": "r²SCAN+rVV10", "starting_structure": "a measured one from the Crystallography Open Database"}, "ground_state": {"method": "r²SCAN+rVV10", "program": "our DFT code", "energy_above_hull_meV_per_atom": 359, "magnetic_order": "none"}, "notes_on_the_results": {"notes": ["The remaining notes are on the crystal's structure and ground state.", "Its volume ends 5% smaller than in the measured structure from which it began. The calculation leaves out thermal and zero-point expansion."]}, "run_times": {"this_property": ["Our DFT code, r²SCAN+rVV10 single point with Bader charges (40 atoms, 108 k-points): 25 s on 16 vCPUs (AMD EPYC)."]}}